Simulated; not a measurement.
{"formula": "SrSc3(BO3)4", "space_group": "R32", "property": "surface energy and work function", "of": {"face": "(1 0 -1 1)", "terminations": ["O, with O at 0.73 Å and B at 0.93 Å beneath it as cut", "O, with O at 0.14 Å and Sc at 0.52 Å beneath it as cut"]}, "method": {"name": "r²SCAN on a slab", "program": "dft", "known_error": "In our r²SCAN tests on four faces of Fe and Ni, work functions were 0.25 to 1.0 eV too low, and Fe's mean surface energy matched measurement; other magnets' are untested."}, "notes": ["The slab was started in the crystal's magnetic order, and no other was tried at the face.", "The surface stress is rough: in our test on one face of a metal, it went from 0.8 to 1.9 N/m with the mesh and the thickness.", "The cut breaks 7.8 Sc–O (2.04 to 2.15 Å) and 2.6 Sr–O (2.55 Å) bonds per nm², for the two new faces together.", "The slab's two sides differ, so its energy and stress are their means, and any pair of numbers is in the order of the terminations.", "The slab is bare and stoichiometric. A learned potential (PET-OMat) chose its cut and starting positions, from which r²SCAN relaxed it, with its middle held. A reconstruction may have been missed, and no other thickness was tried.", "The remaining notes are on the crystal's structure and ground state.", "Without a U, r²SCAN can turn an insulating oxide or halide with moments into a metal.", "r²SCAN can give a metal moments that are too large, or that the real one lacks, and can choose the wrong order."], "caution": "The crystal's structure or ground state is in some doubt; see the notes after the results.", "values": {"mean_surface_energy_J_per_m2": 0.7, "work_function_eV": [6.23, 6.42], "mean_tensile_surface_stress_averaged_over_directions_N_per_m": 1.3, "outer_atoms_move_out_from_slab_middle_A": [{"O": 0.06}, {"O": -0.08}]}, "structure": {"cell": {"a": 9.84, "c": 8.083}, "sites": [["Sr", "3a", 0, 0, 0], ["Sc", "9d", 0.5512, 0, 0], ["B", "3b", 0, 0, 0.5], ["B", "9e", 0.4467, 0, 0.5], ["O", "9e", 0.5871, 0, 0.5], ["O", "9e", 0.8603, 0, 0.5], ["O", "18f", 0.023, 0.2179, 0.1884]], "relaxed_in": "r²SCAN", "starting_structure": "a calculated one from the Alexandria database", "slab": {"atoms": 40, "thickness_A": 11.7, "surface_cell": {"a": 6.29, "b": 6.29, "gamma": 103.0}}}, "ground_state": {"method": "r²SCAN", "program": "dft", "energy_above_hull_meV_per_atom": 40, "magnetic_order": "ferromagnetic", "kind_of_order_is_decided_in_this_method": false}, "notes_on_the_results": {"notes": ["Another cut of this face gives 0.66 J/m², as the mean of its two sides.", "The remaining notes are on the crystal's structure and ground state.", "The magnetic order is undecided, since the lowest states are too close to rank with confidence.", "The ground state's Fermi level lies about 0.3 eV below a gap of about 4.9 eV, with 1 hole between them for every 20 atoms. A functional without exact exchange, or a high symmetry, can spread out a carrier that the real crystal traps."]}, "run_times": {"this_property": ["The learned potential PET-OMat, first guess at the structure, which DFT may not use (20 atoms): 11 s on 4 vCPUs (AMD EPYC).", "The learned potential PET-OMat, screening and relaxations of candidate slabs, 4 runs: from 94 s (at most 96 atoms, 1 face) to 23 min (at most 200 atoms, 7 faces) on 16 vCPUs (AMD EPYC), summing to 31 min.", "r²SCAN relaxation in a fixed cell, 4 runs (spin-polarised, cell with vacuum): from 1.7 min (60 atoms, 30 k-points, 6 steps) to 14 min (80 atoms, 20 k-points, 10 steps) on 16 vCPUs, summing to 21 min.", "r²SCAN single point, 8 runs (spin-polarised): from 52 s (20 atoms, 882 k-points) to 7.5 min (40 atoms, 81 k-points, cell with vacuum) on 16 vCPUs, summing to 31 min.", "r²SCAN single point with band energies (80 atoms, 42 k-points, bands at 17 k-points, spin-polarised, cell with vacuum): 10 min on 16 vCPUs (Intel Xeon).", "Together these used 25 vCPU-hours.", "These runs were for 4 cuts of its faces together."]}}